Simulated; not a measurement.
{"formula": "ErCo12B6", "space_group": "R-3m", "property": "Bader charges", "method": {"name": "r²SCAN, with Bader's analysis of the density", "program": "our DFT code", "known_error": "In our tests on ten compounds of lanthanides with 4f in the core, our DFT code's charge on the lanthanide was 0.03 to 0.08 e higher than VASP's, and no other element's differed by more."}, "notes": ["Sites are numbered by element in the order of the structure's list, and are given only where an element's atoms differ by 0.05 e or more.", "A Bader charge is not an oxidation state: in a salt it's usually smaller, and in an alloy it also counts how the atoms share the space.", "Our own script averages the atoms' charges, and gives any maximum of the density on a bond between two like atoms of a non-metal or metalloid to those atoms.", "Electrons between the atoms, as in an electride, count as an atom's unless the density has a maximum there.", "The remaining notes are on the crystal's structure and ground state.", "Er is calculated as trivalent, with its 4f electrons held in the core, so their moment and levels are left out. Its PAW file is pslibrary's, regenerated with an added f projector that was set by agreement with VASP.", "r²SCAN puts the magnetic metals Cr, Fe and Co too low in energy beside many of their compounds, so one that has been made can seem unstable, most of all where that element is among its competing phases.", "r²SCAN can give a metal moments that are too large, or that the real one lacks, and can choose the wrong order."], "values": {"mean_charges_e": {"Er": 1.79, "Co": 0.04, "B": -0.37}, "charges_of_unlike_sites_e": {"Co1": -0.04, "Co2": 0.11}, "mean_basin_volumes_Å3": {"Er": 14.9, "Co": 10.3, "B": 7.7}}, "structure": {"cell": {"a": 9.327, "c": 7.341}, "sites": [["Er", "3a", 0, 0, 0], ["Co", "18g", 0.3677, 0, 0.5], ["Co", "18h", 0.0904, 0.9096, 0.3661], ["B", "18h", 0.1497, 0.8503, 0.6189]], "relaxed_in": "r²SCAN", "starting_structure": "a calculated one from the Materials Project"}, "ground_state": {"method": "r²SCAN", "program": "our DFT code", "energy_above_hull_meV_per_atom": 29, "magnetic_order_without_4f_moments": "ferromagnetic"}, "run_times": {"this_property": ["Our DFT code, r²SCAN single point with Bader charges (19 atoms, 1,024 k-points, spin-polarised): 2.1 min on 16 vCPUs (AMD EPYC)."]}}